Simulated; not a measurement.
{"formula": "NaCdIn2", "space_group": "Cmcm", "property": "plasma frequency and Fermi velocity", "method": {"name": "r²SCAN", "program": "The DFT code and BoltzTraP2 26.3.1", "known_error": "In our tests on 28 metals, its plasma frequencies missed the measured ones by 13% in the median and were mostly too high, most of all in the magnets Fe and FeSn, at 1.7 and 2.6 times the measured."}, "notes": ["BoltzTraP2 interpolated the bands from 460 irreducible k-points. The sums over the Fermi surface are at 300 K, without spin–orbit coupling. The plasma frequency is Drude's, unscreened. All electrons are taken to have one mean free path λ, which isn't calculated. Correlations that make electrons heavier are left out."], "values": {"plasma_frequency_eV": 4.67, "rms_fermi_velocity_1e5_m_per_s": 9.61, "resistivity_times_mean_free_path_1e-16_ohm_m2": 22.6, "lowest_plasma_frequency_eV": 4.06, "highest_plasma_frequency_eV": 5.2, "resistivity_times_mean_free_path_along_best_axis_1e-16_ohm_m2": 18.7, "resistivity_times_mean_free_path_along_worst_axis_1e-16_ohm_m2": 29.0}, "structure": {"cell": {"a": 4.809, "b": 11.104, "c": 7.685}, "sites": [["Na", "4c", 0, 0.0767, 0.25], ["Cd", "4c", 0, 0.7886, 0.25], ["In", "8f", 0, 0.3708, 0.0526]], "relaxed_in": "r²SCAN", "starting_structure": "a calculated one from the Alexandria database"}, "ground_state": {"method": "r²SCAN", "program": "dft", "energy_above_hull_meV_per_atom": 0, "magnetic_order": "none"}, "notes_on_the_results": {"notes": ["The plasma frequency is 5.20 eV along a, 4.66 along b and 4.06 along c, with a root mean square of 4.67. On their own k-mesh, these sums have 0.23 states per eV and atom at the Fermi level.", "The resistivity times λ is 18.7 × 10⁻¹⁶ Ω m² along a, 22.3 along b and 29.0 along c, with a harmonic mean of 22.6."]}, "run_times": {"this_property": ["r²SCAN single point with band energies (8 atoms, 240 k-points, bands at 75 k-points): 13 s on 4 vCPUs (AMD EPYC).", "r²SCAN single point with band energies, 4 runs (8 atoms, 240 k-points): from 7 s (bands at 172 k-points) to 18 s (bands at 460 k-points) on 16 vCPUs, summing to 44 s.", "BoltzTraP2, band interpolation and Boltzmann transport, 3 runs (8 atoms): from 9 s (4 bands, 75 irreducible k-points) to 12 s (5 bands, 460 irreducible k-points) on 4 vCPUs (AMD EPYC), summing to 30 s.", "Together these used 15 vCPU-minutes."]}}